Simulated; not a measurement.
{"series": "Binding of L, with a charge of −4, to give Bi(III) with 1 × L, at a net charge of −1", "what_changes": "the ligand L", "about": "These values are gathered from the members' own records, and the series may have further members that aren't given here. A pair of members is compared in the methods that have both. The methods disagree on it if two put it in opposite orders, each by more than any stated margin, and it's otherwise too close to tell if one is within that margin. Signs are counted likewise. A percentage is null where the mean size is within the margin. Agreement between methods doesn't show that they're right.", "quantities": [{"quantity": "log₁₀ K of binding, with 12 outer waters", "methods_and_checks": ["Single points in def2-TZVPD and SMD water, with any CCSD(T) in a local approximation (DLPNO) and near its basis limit, on B3LYP-D4's structures and vibrations of the lowest forms that a learned potential proposed, at 25 °C. Any CCSD(T) has ωB97M-V's outer waters. All methods share their arrangements, which scatter by about 6 kJ/mol a solute, so small differences between members may be chance. Against 553 binding constants that were measured, or follow from measured constants, ωB97M-V's values with 12 outer waters were 2.5 powers of ten off on average (50% of their mean size), with a mean error of +1.8. The other methods' average misses were: PBE0-D3(BJ) 3.3, r²SCAN-D4 2.9, CCSD(T) 2.5 (on 131). Between like-charged cases that differ only in the ion or the ligand, the 2741 changes were off by 67% of their measured mean size, and 92% of the 1754 of a power of ten or more had the right sign. Within one oxidation state, the 2708 changes were off by 67% of their measured mean size, and 92% of the 1736 of a power of ten or more had the right sign. The check of ωB97M-V, whose marks were 2 powers of ten, 50% and 85%, was missed."], "members": [{"member": "1-hydroxyethane-1,1-diphosphonate, as C₂H₄O₇P₂⁴⁻", "note": "[Bi(H₂O)₈]³⁺ + C₂H₄O₇P₂⁴⁻ ⇌ [Bi(C₂H₅O₇P₂)(OH)(H₂O)₄]⁻ + 3 H₂O.", "ωB97M-V": 22.1, "PBE0-D3(BJ)": 23.3, "r²SCAN-D4": 20.9}, {"member": "ethylenediaminetetraacetate, as C₁₀H₁₂N₂O₈⁴⁻", "note": "[Bi(H₂O)₈]³⁺ + C₁₀H₁₂N₂O₈⁴⁻ ⇌ [Bi(C₁₀H₁₂N₂O₈)(H₂O)₂]⁻ + 6 H₂O.", "ωB97M-V": 39.2, "PBE0-D3(BJ)": 42.9, "r²SCAN-D4": 40.8}], "agreement": {"margin": 0.5, "all methods": {"on_each_member's_sign": {"agree": 2, "disagree": 0}, "on_each_pair's_order": {"agree": 1, "disagree": 0}}, "PBE0-D3(BJ) against ωB97M-V": {"on_each_member's_sign": {"agree": 2, "disagree": 0}, "on_each_pair's_order": {"agree": 1, "disagree": 0}, "mean_difference": 2.45, "mean_absolute_difference_as_percent_of_the_mean_size": 8.0, "mean_absolute_difference_in_changes_between_members_as_percent_of_their_mean_size": 14.6}, "r²SCAN-D4 against ωB97M-V": {"on_each_member's_sign": {"agree": 2, "disagree": 0}, "on_each_pair's_order": {"agree": 1, "disagree": 0}, "mean_difference": 0.2, "mean_absolute_difference_as_percent_of_the_mean_size": 4.6, "mean_absolute_difference_in_changes_between_members_as_percent_of_their_mean_size": 16.4}}}, {"quantity": "log₁₀ K of binding, with no outer waters", "methods_and_checks": ["Single points in def2-TZVPD and SMD water, with any CCSD(T) in a local approximation (DLPNO) and near its basis limit, on B3LYP-D4's structures and vibrations of the lowest forms that a learned potential proposed, at 25 °C. Each species' form was chosen by ωB97M-V, allowing for outer waters, and so needn't be its lowest without them, or in another method. Against 553 binding constants that were measured, or follow from measured constants, ωB97M-V's values with no outer waters were 9.3 powers of ten off on average (185% of their mean size), with a mean error of +9.3. The other methods' average misses were: PBE0-D3(BJ) 10.0, r²SCAN-D4 10.1, LC-ωPBE-D3(BJ) 10.4, CCSD(T) 9.1 (on 188). Between like-charged cases that differ only in the ion or the ligand, the 2741 changes were off by 121% of their measured mean size, and 93% of the 1754 of a power of ten or more had the right sign. Within one oxidation state, the 2708 changes were off by 120% of their measured mean size, and 93% of the 1736 of a power of ten or more had the right sign. The check of ωB97M-V, whose marks were 2 powers of ten, 50% and 85%, was missed."], "members": [{"member": "1-hydroxyethane-1,1-diphosphonate, as C₂H₄O₇P₂⁴⁻", "note": "[Bi(H₂O)₈]³⁺ + C₂H₄O₇P₂⁴⁻ ⇌ [Bi(C₂H₅O₇P₂)(OH)(H₂O)₄]⁻ + 3 H₂O.", "ωB97M-V": 44.8, "PBE0-D3(BJ)": 46.7, "r²SCAN-D4": 44.8, "LC-ωPBE-D3(BJ)": 46.9}, {"member": "ethylenediaminetetraacetate, as C₁₀H₁₂N₂O₈⁴⁻", "note": "[Bi(H₂O)₈]³⁺ + C₁₀H₁₂N₂O₈⁴⁻ ⇌ [Bi(C₁₀H₁₂N₂O₈)(H₂O)₂]⁻ + 6 H₂O.", "ωB97M-V": 58.0, "PBE0-D3(BJ)": 59.6, "r²SCAN-D4": 57.7, "LC-ωPBE-D3(BJ)": 61.7}], "agreement": {"margin": 0.5, "all methods": {"on_each_member's_sign": {"agree": 2, "disagree": 0}, "on_each_pair's_order": {"agree": 1, "disagree": 0}}, "PBE0-D3(BJ) against ωB97M-V": {"on_each_member's_sign": {"agree": 2, "disagree": 0}, "on_each_pair's_order": {"agree": 1, "disagree": 0}, "mean_difference": 1.75, "mean_absolute_difference_as_percent_of_the_mean_size": 3.4, "mean_absolute_difference_in_changes_between_members_as_percent_of_their_mean_size": 2.3}, "r²SCAN-D4 against ωB97M-V": {"on_each_member's_sign": {"agree": 2, "disagree": 0}, "on_each_pair's_order": {"agree": 1, "disagree": 0}, "mean_difference": -0.15, "mean_absolute_difference_as_percent_of_the_mean_size": 0.3, "mean_absolute_difference_in_changes_between_members_as_percent_of_their_mean_size": 2.3}, "LC-ωPBE-D3(BJ) against ωB97M-V": {"on_each_member's_sign": {"agree": 2, "disagree": 0}, "on_each_pair's_order": {"agree": 1, "disagree": 0}, "mean_difference": 2.9, "mean_absolute_difference_as_percent_of_the_mean_size": 5.6, "mean_absolute_difference_in_changes_between_members_as_percent_of_their_mean_size": 12.1}}}, {"quantity": "the product's shortest bond from the centre to that ligand, in Å", "methods_and_checks": ["B3LYP-D4 in C-PCM water, with no outer waters. Each species' form was chosen by ωB97M-V, allowing for outer waters, and so needn't be its lowest without them, or in another method."], "members": [{"member": "1-hydroxyethane-1,1-diphosphonate, as C₂H₄O₇P₂⁴⁻", "note": "In [Bi(C₂H₅O₇P₂)(OH)(H₂O)₄]⁻.", "B3LYP-D4": 2.259}, {"member": "ethylenediaminetetraacetate, as C₁₀H₁₂N₂O₈⁴⁻", "note": "In [Bi(C₁₀H₁₂N₂O₈)(H₂O)₂]⁻.", "B3LYP-D4": 2.377}]}]}